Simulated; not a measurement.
{"material": "amorphous Ge₃₇Sb₃₁Se₃₂", "family": "selector and phase-change alloys", "design": {"base": "Sb", "second": "Ge", "second_percent": 37, "third": "Se", "third_percent": 32, "fourth": null, "fourth_percent": 0}, "nominal_atomic_percent": {"Ge": 37.0, "Sb": 31.0, "Se": 32.0}, "method": "One cell of this glass, which learned potentials quenched from the melt and DFT then relaxed. One cell's values scatter about the glass's. The melts were cooled under a load, which was chosen to bring six trial glasses near their measured densities. So fast a quench leaves more disorder than a real glass has, and the composition may really crystallise or unmix. VASP then calculated the cells in r²SCAN+rVV10 at one k-point, without spin. A cell counts as relaxed if no force is over 0.15 eV/Å. A learned potential proposes how the ions follow a strain or a field, and directions in which it slides are pinned. That can leave one cell's modulus a fifth too high. The moduli are Voigt's averages, an upper bound. Neighbours are counted within 0.4 Å of the sum of their covalent radii but not across four-membered rings, and their means are over the atoms. The mean bond length averages each kind of bond's median. The formation energy is from the elements' crystals and molecules, whose runs had their own cutoff and k-meshes, with no correction. The electrons' responses are plain r²SCAN's. The spectrum is of independent electrons on a finer mesh, with the empty bands raised by HSE06's shift. Tauc's line is fitted where α is 100,000 to 400,000 per cm. The index is at 1550 nm, from that spectrum alone. The index leaves out the defects' absorption, below the Tauc gap or under 0.25 eV in r²SCAN. A nearly gapless cell's index can be a fifth from the others'.", "check_against_measurements": {"summary": "Against measurements on chalcogenide films and glasses, this method's mean error, and its root-mean-square error in a change, were: density 3% low and 4% (32 cases, and 1 with no value); Young's modulus 14% low and 20% (32 cases); index 7% high and 11% (18 cases); dielectric constant κ 4% high and 24% (8 cases, and 2 with no value); Tauc gap 22% low and 29% (27 cases). Over amorphous materials of all sorts, they were 1% high and 2% for 50 bond lengths, and 1% high and 13% for 53 coordination numbers. Between like materials the Tauc gap did no better than predicting no change. There were too few cases to judge dielectric constant κ. No formation energy or thermal conductivity was compared.", "properties": {"density": {"bar": "met", "least_change_taken_as_resolved": "10%"}, "Young's modulus": {"bar": "missed, with an error in a change of 20%, against a bar of 13% and 44% for predicting no change", "least_change_taken_as_resolved": "22%"}, "refractive index": {"bar": "missed, with an error in a change of 11%, against a bar of 3.5% and 22% for predicting no change", "least_change_taken_as_resolved": "13%"}, "mean bond length": {"bar": "missed, with an error in a change of 2.7% among films, against a bar of 2% and 22% for predicting no change", "least_change_taken_as_resolved": "4%"}, "mean coordination number": {"bar": "missed, with an error in a change of 13% (15% among films), against a bar of 10% and 69% for predicting no change", "least_change_taken_as_resolved": "17%"}}, "failed": {"Tauc gap, between like materials": "an error in a change of 29%, against a bar of 9% and 24% for predicting no change"}}, "atoms_in_the_cell": {"Ge": 38, "Sb": 32, "Se": 33}, "density_g_per_cm3": 5.242, "youngs_modulus_gpa": 31.448, "mean_coordination": 3.087, "mean_bond_length_angstrom": 2.599, "formation_energy_ev_per_atom": -0.017, "static_dielectric_constant": 25.115, "refractive_index": 4.57, "tauc_gap_ev": 0.544, "bulk_modulus_gpa": 24.143, "shear_modulus_gpa": 12.257, "electronic_dielectric_constant": 16.383, "hse06_gap_between_levels_at_gamma_ev": 0.808, "failures": [], "structure_from_the_learned_potential": {"cubic_cell_side_angstrom": 14.276, "positions_angstrom": {"Ge": [[9.623, 10.101, 0.763], [7.995, 11.855, 1.406], [11.111, 4.882, 11.03], [10.004, 4.653, 8.814], [6.721, 11.153, 3.431], [4.693, 0.221, 1.311], [13.695, 9.472, 7.532], [10.472, 11.217, 6.489], [3.067, 4.056, 0.829], [5.774, 8.833, 13.806], [6.865, 9.091, 11.622], [0.553, 13.261, 8.038], [13.116, 12.229, 9.478], [9.31, 13.883, 1.381], [2.975, 3.161, 8.598], [7.731, 9.193, 4.555], [8.406, 1.307, 2.89], [0.754, 11.312, 6.499], [0.26, 5.307, 10.781], [13.686, 0.804, 4.579], [11.652, 13.491, 1.893], [1.584, 8.101, 5.082], [12.206, 1.611, 1.762], [4.489, 10.777, 0.409], [7.21, 2.518, 7.076], [4.429, 13.529, 8.091], [6.973, 11.399, 10.699], [2.744, 11.576, 11.254], [7.933, 8.339, 0.682], [0.998, 9.093, 9.485], [6.013, 12.657, 0.127], [13.245, 3.168, 8.123], [2.47, 13.525, 9.627], [1.206, 1.029, 2.774], [9.001, 0.68, 6.877], [0.899, 4.519, 4.793], [10.746, 0.844, 10.161], [0.082, 1.178, 6.933]], "Sb": [[0.662, 4.93, 14.016], [9.203, 2.401, 12.793], [8.734, 6.341, 13.393], [4.539, 6.472, 14.044], [4.646, 2.033, 11.633], [3.536, 13.205, 5.577], [2.769, 3.107, 3.36], [11.297, 9.64, 2.814], [8.34, 12.483, 7.649], [13.6, 10.013, 1.227], [10.926, 10.851, 12.842], [12.172, 12.844, 4.454], [5.789, 1.609, 3.365], [1.615, 8.152, 2.355], [3.14, 10.207, 6.118], [4.392, 7.054, 2.601], [12.895, 8.715, 13.059], [1.871, 7.556, 13.468], [9.118, 3.854, 2.91], [2.649, 13.052, 2.322], [11.556, 6.366, 14.102], [11.474, 6.737, 2.677], [6.523, 5.591, 10.064], [11.459, 10.191, 8.817], [7.195, 5.918, 6.233], [14.272, 5.841, 2.465], [4.346, 9.984, 2.939], [6.51, 4.124, 1.617], [12.991, 12.481, 14.128], [6.3, 13.25, 4.987], [5.866, 11.259, 8.261], [10.773, 3.509, 0.636]], "Se": [[5.514, 8.004, 10.014], [0.159, 11.51, 4.188], [2.313, 1.902, 6.518], [5.265, 5.181, 7.811], [6.843, 2.49, 13.891], [2.375, 11.753, 14.108], [0.271, 10.816, 11.064], [2.188, 1.507, 10.511], [8.732, 6.633, 8.238], [0.062, 1.673, 0.743], [3.376, 1.751, 14.066], [5.812, 13.038, 12.026], [2.7, 6.057, 5.515], [5.623, 1.263, 8.602], [11.45, 4.226, 6.93], [12.34, 2.655, 3.911], [1.964, 7.208, 10.712], [9.164, 12.218, 10.175], [6.086, 8.272, 6.022], [9.745, 8.991, 5.825], [0.803, 4.725, 8.371], [9.505, 14.244, 4.604], [9.496, 14.157, 13.292], [12.578, 6.676, 10.27], [12.518, 2.866, 10.429], [7.926, 7.4, 2.898], [12.66, 13.821, 11.123], [9.081, 8.159, 11.544], [3.074, 10.234, 8.958], [8.34, 2.944, 9.226], [4.17, 4.514, 11.236], [13.603, 7.756, 5.934], [11.223, 0.349, 7.769]]}}, "structure_relaxed_by_dft": {"cubic_cell_side_angstrom": 14.316, "positions_angstrom": {"Ge": [[9.691, 10.093, 0.733], [8.017, 11.799, 1.276], [11.297, 4.682, 11.232], [10.074, 4.58, 9.057], [6.905, 10.953, 3.297], [4.494, 0.337, 1.256], [13.785, 9.475, 7.445], [10.6, 10.877, 6.341], [3.125, 4.024, 0.422], [5.899, 8.979, 13.848], [6.981, 9.308, 11.673], [0.503, 13.332, 7.933], [13.187, 12.214, 9.436], [9.191, 13.842, 1.703], [2.979, 3.172, 8.56], [7.86, 8.974, 4.467], [7.944, 0.764, 3.447], [0.741, 11.413, 6.425], [0.38, 5.193, 10.822], [13.683, 0.901, 4.48], [11.561, 13.662, 2.112], [1.763, 8.121, 5.096], [11.997, 1.818, 1.839], [4.544, 10.88, 0.431], [7.329, 2.537, 7.319], [4.576, 13.746, 7.767], [6.979, 11.612, 10.714], [2.998, 11.431, 10.692], [8.025, 8.308, 0.657], [1.023, 8.977, 9.374], [6.004, 12.816, 0.171], [13.225, 3.078, 8.134], [2.587, 13.518, 9.249], [0.992, 0.995, 2.504], [9.05, 0.603, 7.171], [0.999, 4.656, 4.93], [10.841, 0.71, 10.455], [0.085, 1.218, 6.822]], "Sb": [[0.658, 5.024, 13.958], [9.126, 2.44, 13.083], [8.89, 6.447, 13.285], [4.649, 6.649, 13.911], [4.616, 2.011, 11.636], [4.056, 13.798, 5.153], [2.406, 3.236, 2.938], [11.238, 9.759, 2.891], [8.552, 12.325, 7.596], [13.627, 10.091, 1.44], [11.018, 11.001, 12.956], [12.075, 13.098, 4.647], [4.997, 2.051, 3.36], [1.72, 8.121, 2.376], [3.125, 10.363, 6.022], [4.445, 7.025, 2.501], [12.984, 8.871, 13.214], [1.942, 7.649, 13.373], [8.409, 3.456, 3.25], [2.505, 13.029, 2.173], [11.68, 6.502, 14.155], [11.443, 6.845, 2.685], [6.574, 5.6, 10.294], [11.599, 10.085, 8.824], [7.409, 6.003, 6.511], [14.307, 5.887, 2.474], [4.429, 9.976, 2.928], [6.241, 4.157, 1.529], [12.989, 12.58, 0.152], [6.745, 13.004, 4.942], [5.938, 11.446, 8.209], [10.247, 3.7, 1.114]], "Se": [[5.614, 8.067, 10.178], [0.08, 11.754, 4.189], [2.309, 1.943, 6.454], [5.422, 5.207, 7.988], [6.653, 2.463, 13.869], [2.34, 11.671, 14.138], [0.507, 10.847, 10.901], [2.223, 1.362, 10.335], [8.808, 6.637, 8.648], [14.036, 1.734, 0.566], [3.082, 1.596, 13.884], [5.877, 13.256, 12.11], [2.891, 6.1, 5.623], [5.55, 1.406, 8.688], [11.316, 4.089, 7.059], [12.573, 2.935, 3.89], [2.042, 7.132, 10.662], [9.225, 12.288, 10.199], [6.131, 8.209, 5.948], [9.737, 8.603, 5.89], [0.73, 4.661, 8.307], [9.923, 0.791, 4.932], [9.46, 14.261, 13.644], [12.698, 6.577, 10.544], [12.709, 2.731, 10.492], [8.061, 7.189, 2.804], [12.706, 13.59, 11.272], [9.248, 8.47, 11.627], [3.219, 9.729, 8.63], [8.35, 2.95, 9.532], [4.061, 4.468, 11.234], [13.751, 7.806, 5.78], [11.272, 0.262, 8.063]]}}, "run_times": ["melt and quench on a learned NEP in LAMMPS, and an anneal on PET-MAD-S 1.6, 6 runs (97 to 103 atoms): 792 to 1,277 s each on 4 vCPUs (AMD EPYC, Intel Xeon).", "r²SCAN+rVV10 relaxation in VASP, 6 runs (97 to 103 atoms): 567 to 1,208 s each on 16 vCPUs (AMD EPYC).", "r²SCAN response to a field in VASP, 3 runs (97 to 103 atoms): 2,648 to 2,797 s each on 16 vCPUs (AMD EPYC).", "r²SCAN+rVV10 force constants in VASP, 3 runs (97 to 103 atoms): 427 to 681 s each on 16 vCPUs (AMD EPYC, Intel Xeon).", "r²SCAN+rVV10 elastic constants in VASP, 6 runs (97 to 103 atoms): 722 to 1,127 s each on 16 vCPUs (AMD EPYC, Intel Xeon).", "HSE06 levels in VASP, 4 runs (97 to 103 atoms): 144 to 260 s each on 16 vCPUs (AMD EPYC, Intel Xeon).", "r²SCAN optical spectrum in VASP, 4 runs (97 to 103 atoms): 345 to 675 s each on 16 vCPUs (AMD EPYC, Intel Xeon).", "r²SCAN response to a field in VASP, with no result: 9,234 s on 16 vCPUs (AMD EPYC)."]}